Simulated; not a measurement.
{"series": "Core levels after a step on several surfaces: Si₂H₆ binds at X–H and loses SiH₃ as SiH₄", "what_changes": "the surface", "about": "These values are gathered from the members' own records, and the series may have further members that aren't given here. A pair of members is compared in the methods that have both. The methods disagree on it if two put it in opposite orders, each by more than any stated margin, and it's otherwise too close to tell if one is within that margin. Signs are counted likewise. A percentage is null where the mean size is within the margin. Agreement between methods doesn't show that they're right.", "quantities": [{"quantity": "Si 2p3/2 binding energy from the clean face's vacuum level, in eV", "methods_and_checks": ["Plane-wave PAW DFT in VASP 6.6.1, as the difference of total energies with and without a core hole, corrected on a surface for the hole's periodic images. Each functional takes the same structure, which r²SCAN+rVV10 in our DFT code relaxed, mostly from a learned potential's proposal. Each element's binding energies are tied to one measured line, so the functionals' agreement on their size shows little, and it's their changes between members that test them. The runs have a frozen core, and on our test molecules r²SCAN's 2p shifts of Al, Si, P and S were on average 6 to 7% larger than all-electron PySCF's, by up to 0.6 eV, and some metals' were off by as large a share or more. A small shift whose initial- and final-state parts nearly cancel can be off by a larger one. A member with unlike atoms of an element gives the sort that its note names. Unless the quantity names an element, that atom can be of another element from one member to the next, as the one that binds comes first. Outside metals each face has its own zero, its vacuum level, so a change of binding energy between faces includes that of their potentials, and spectra wouldn't show it as it stands. Members can differ in their site and coverage, and their own records have the known errors."], "members": [{"member": "amorphous SiO₂ with 4.1 OH per nm²", "note": "2p3/2 of Si in SiH3, bonded to 3 H, and to O of the surface; its sort is unchecked against measurements", "r²SCAN": 107.37, "HSE06": 107.39, "PBEsol": 107.26}, {"member": "hydroxylated α-Al₂O₃(0001), with 15.3 bridging OH per nm²", "note": "2p3/2 of Si in SiH3, bonded to 3 H, and to O of the surface; its sort is unchecked against measurements", "r²SCAN": 105.59, "HSE06": 105.6, "PBEsol": 105.5}, {"member": "α-cristobalite SiO₂(101) with 4.9 single silanols per nm²", "note": "2p3/2 of Si in SiH3, bonded to 3 H, and to O of the surface; its sort is unchecked against measurements", "r²SCAN": 107.4, "HSE06": 107.42, "PBEsol": 107.3}, {"member": "β-Si₃N₄(0001) with 6.0 NH₂ and 6.0 NH per nm²", "note": "2p3/2 of Si in SiH3, bonded to 3 H, and to N of the surface; its sort is unchecked against measurements", "r²SCAN": 105.19, "HSE06": 105.21, "PBEsol": 105.11}], "agreement": {"margin": 0.1, "all methods": {"on_each_member's_sign": {"agree": 4, "disagree": 0}, "on_each_pair's_order": {"agree": 5, "disagree": 0, "too_close_to_tell": 1}}, "HSE06 against r²SCAN": {"on_each_member's_sign": {"agree": 4, "disagree": 0}, "on_each_pair's_order": {"agree": 5, "disagree": 0, "too_close_to_tell": 1}, "mean_difference": 0.0175, "mean_absolute_difference_as_percent_of_the_mean_size": 0.0, "mean_absolute_difference_in_changes_between_members_as_percent_of_their_mean_size": 0.4}, "PBEsol against r²SCAN": {"on_each_member's_sign": {"agree": 4, "disagree": 0}, "on_each_pair's_order": {"agree": 5, "disagree": 0, "too_close_to_tell": 1}, "mean_difference": -0.095, "mean_absolute_difference_as_percent_of_the_mean_size": 0.1, "mean_absolute_difference_in_changes_between_members_as_percent_of_their_mean_size": 1.2}}}, {"quantity": "shift from the substrate's own line, of a surface atom that the species has changed, in eV", "methods_and_checks": ["Plane-wave PAW DFT in VASP 6.6.1, as the difference of total energies with and without a core hole, corrected on a surface for the hole's periodic images. Each functional takes the same structure, which r²SCAN+rVV10 in our DFT code relaxed, mostly from a learned potential's proposal. Each element's binding energies are tied to one measured line, so the functionals' agreement on their size shows little, and it's their changes between members that test them. The runs have a frozen core, and on our test molecules r²SCAN's 2p shifts of Al, Si, P and S were on average 6 to 7% larger than all-electron PySCF's, by up to 0.6 eV, and some metals' were off by as large a share or more. A small shift whose initial- and final-state parts nearly cancel can be off by a larger one. A member with unlike atoms of an element gives the sort that its note names. Unless the quantity names an element, that atom can be of another element from one member to the next, as the one that binds comes first. Outside metals each face has its own zero, its vacuum level, so a change of binding energy between faces includes that of their potentials, and spectra wouldn't show it as it stands. Members can differ in their site and coverage, and their own records have the known errors."], "members": [{"member": "amorphous SiO₂ with 4.1 OH per nm²", "note": "1s of surface O bonded to Si, and to Si of the species; its sort is unchecked against measurements", "r²SCAN": -0.13, "HSE06": -0.14, "PBEsol": -0.09}, {"member": "hydroxylated α-Al₂O₃(0001), with 15.3 bridging OH per nm²", "note": "1s of surface O bonded to 2 Al, and to Si of the species; its sort is unchecked against measurements", "r²SCAN": 1.12, "HSE06": 1.11, "PBEsol": 1.08}, {"member": "α-cristobalite SiO₂(101) with 4.9 single silanols per nm²", "note": "1s of surface O bonded to Si, and to Si of the species; its sort is unchecked against measurements", "r²SCAN": 0.0, "HSE06": -0.04, "PBEsol": 0.03}, {"member": "β-Si₃N₄(0001) with 6.0 NH₂ and 6.0 NH per nm²", "note": "1s of surface N bonded to H and Si, and to Si of the species; its sort is unchecked against measurements", "r²SCAN": 1.12, "HSE06": 1.11, "PBEsol": 1.05}], "agreement": {"margin": 0.1, "all methods": {"on_each_member's_sign": {"agree": 2, "disagree": 0, "too_close_to_tell": 2}, "on_each_pair's_order": {"agree": 4, "disagree": 0, "too_close_to_tell": 2}}, "HSE06 against r²SCAN": {"on_each_member's_sign": {"agree": 3, "disagree": 0, "too_close_to_tell": 1}, "on_each_pair's_order": {"agree": 4, "disagree": 0, "too_close_to_tell": 2}, "mean_difference": -0.0175, "mean_absolute_difference_as_percent_of_the_mean_size": 3.0, "mean_absolute_difference_in_changes_between_members_as_percent_of_their_mean_size": 1.8}, "PBEsol against r²SCAN": {"on_each_member's_sign": {"agree": 2, "disagree": 0, "too_close_to_tell": 2}, "on_each_pair's_order": {"agree": 5, "disagree": 0, "too_close_to_tell": 1}, "mean_difference": -0.01, "mean_absolute_difference_as_percent_of_the_mean_size": 7.6, "mean_absolute_difference_in_changes_between_members_as_percent_of_their_mean_size": 8.2}}}]}